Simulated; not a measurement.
{"formula": "Cu2ZnGeSe2S2", "space_group": "Fmm2", "property": "piezoelectric response", "method": {"name": "r²SCAN, from the Berry phases and stresses of strained cells, the Born charges and the vibrations at Γ, at 0 K", "program": "dft", "known_error": "In our tests of r²SCAN on three crystals like wurtzite, d₃₃ was 2 to 20% from the measured one, and a soft crystal's coefficients, or those whose electrons' and atoms' parts largely cancel, can be much further off."}, "notes": ["The coefficients are the independent ones of one domain, in Voigt's notation, with x along a and y in the plane of a and b. e is for a held strain, and d for a free crystal.", "The remaining notes are on the crystal's structure and ground state.", "r²SCAN puts Cu's and Ag's filled d levels too high, so such a compound's gap is typically 0.6 to 1.1 eV too narrow, and can close."], "structure": {"cell": {"a": 7.619, "b": 7.723, "c": 10.919}, "sites": [["Cu", "8b", 0.25, 0.25, 0], ["Zn", "4a", 0, 0, 0.2289], ["Ge", "4a", 0, 0, 0.7338], ["Se", "8c", 0, 0.2466, 0.8647], ["S", "8d", 0.2404, 0, 0.6087]], "relaxed_in": "r²SCAN", "starting_structure": "a calculated one from the Materials Project"}, "values": {"largest_longitudinal_e_C_per_m2": 0.13, "largest_longitudinal_d_pC_per_N": 1.0, "largest_shear_d_pC_per_N": 1.2, "size_of_hydrostatic_d_pC_per_N": 1.4, "largest_longitudinal_g_mV_m_per_N": 9.9, "largest_thickness_coupling_k2_percent": 0.2, "largest_shear_thickness_coupling_k2_percent": 0.1, "largest_clamped_film_e31f_C_per_m2": 0.02, "largest_harvesting_figure_GPa": 0.0, "e_C_per_m2": {"e15": 0.05, "e24": 0.05, "e31": 0.1, "e32": 0.09, "e33": 0.13}, "d_pC_per_N": {"d15": 1.0, "d24": 1.2, "d31": 0.2, "d32": 0.2, "d33": 1.0}, "elastic_constants_GPa": {"C11": 123, "C12": 35.6, "C13": 61.0, "C22": 136, "C23": 60.8, "C33": 103, "C44": 43.7, "C55": 46.3, "C66": 20.1}}, "ground_state": {"method": "r²SCAN", "program": "dft", "energy_above_hull_meV_per_atom": 16, "magnetic_order": "none"}, "notes_on_the_results": {"notes": ["The longitudinal e is largest in size along c, at +0.13 C/m². Of that, +0.13 comes from the electrons with the atoms held, and 0.00 from the atoms' shifts.", "A plate's most nearly longitudinal thickness vibration has a coupling k² of up to 0.2%, with the plate's normal along c. Along it, the static permittivity with the cell held is 11.8, and the stiffness against stretching is 103 GPa. A shear thickness vibration's k² is up to 0.1%, with the normal along b. Its motion is along (x, y, z) = (0.00, 0.00, 1.00), with an e of 0.05 C/m² in size and a stiffness at zero field of 43.7 GPa. The static permittivity along that normal is 12.3.", "In a film that its substrate holds in the plane, the transverse coefficient e₃₁,f, which is the charge on its faces for a stretch in the plane, is up to 0.02 C/m² in size, with the film's normal along (x, y, z) = (0.43, 0.00, 0.90). The harvesting figure e₃₁,f²/ε is under 0.1 GPa.", "In size, the largest longitudinal d is 1.0 pC/N, along c. The largest voltage coefficient g of a plate with electrodes on its faces, which is d over the free crystal's permittivity, both along its normal, is 9.9 mV m/N, along c. The largest shear coefficient of any cut is 1.2 pC/N in size, with the field along b, and the shear in a plane that contains the field. The hydrostatic coefficient, which is the polarisation that an equal pressure on all sides gives, is 1.4 pC/N in size. For a field along the polar axis, in whichever sense gives the larger result, the least of the three principal strain coefficients is 0.2 pC/N. That is no further from zero than its error of 0.8 pC/N, so its sign isn't settled.", "The remaining notes are on the crystal's structure and ground state.", "Another structure of this formula, one from the Materials Project in space group Pmn2_1, lies 9 meV per atom below the crystal."]}, "run_times": {"this_property": ["r²SCAN DFPT Γ-point phonons, permittivity and Born charges with their ground state (8 atoms, 245 k-points, further k-points of its own for the field's response): 1.8 min on 16 vCPUs (AMD EPYC).", "r²SCAN single point with Berry-phase polarisation (8 atoms, 9×9×9 k-mesh): 2.1 min on 4 vCPUs (AMD EPYC).", "r²SCAN single point with Berry-phase polarisation, 6 runs (8 atoms, 9×9×9 k-mesh): 52 to 59 s each on 16 vCPUs (AMD EPYC), summing to 5.5 min.", "Together these used 2.1 vCPU-hours."]}}